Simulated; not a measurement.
{"reaction": "[Hf(OH)₂(H₂O)₆]²⁺ + NH₃ ⇌ [Hf(NH₃)(OH)₂(H₂O)₅]²⁺ + H₂O", "what": "Exchange of hydroxide, oxide or water for NH₃, to give Hf(IV) with 1 × ammonia, at a net charge of +2", "ligand": {"name": "ammonia", "as_a_neutral_molecule": "NH₃", "SMILES_without_its_movable_protons,_and_with_its_donors_numbered": "[NH3:1]"}, "about": "An equilibrium in water at 25 °C and infinite dilution, of the sort that decides what wet etches, cleans and polishes dissolve and keep in solution. A complex here has one central atom, and is given in its lowest form found, with whatever number of bound waters that has. Ions and ligands are crossed to fill series, so many of these species would really precipitate, polymerise or react further, or form too slowly to be seen, and none of that is considered.", "series": ["Exchange of hydroxide, oxide or water for NH₃, to give M(IV) with 1 × ammonia, at a net charge of +2", "Exchange of hydroxide, oxide or water for L, with a charge of 0, to give Hf(IV) with 1 × L, at a net charge of +2", "Exchange of hydroxide, oxide or water for NH₃, to give Hf(IV) with n × ammonia, at a net charge of +2", "Exchange of hydroxide, oxide or water for NH₃, to give Hf(IV) with 1 × ammonia, at a net charge of q"], "method": {"solvent": "There are two models of the water, both inside a continuum. The fuller one gives each solute 12 explicit outer waters, beyond any that are bound to its centre. The other has no outer waters. The continuum has no hydrogen bonds, and hydrates small or highly charged ions too weakly, so without outer waters a reaction that neutralises charge is often too favourable by many powers of ten.", "structures": "The learned potential OrbMol-v2, with a cheap continuum and corrections from DFT, searched the number of bound waters, the donors, the protons' places, the shape and the conformation. The lowest forms were then relaxed in B3LYP-D4 by PySCF, in C-PCM water with SMD's radii, with def2-SVP on H to F, def2-TZVP on heavier atoms (less the main groups' f functions), and diffuse functions on N, chalcogens and halogens. They were ranked by their free energy in ωB97M-V, the main method, less 8 kJ/mol for each bound water, which is our estimate of its gain from outer waters. The lowest was given outer waters, as were any close second and any likely form with one or two more bound waters, which may last only among outer ones. The lowest of those was then taken, by that method and the potential's vibrations, or by DFT's own where those were in doubt. It's used in every method. The model with no outer waters uses the form from which that cluster was begun, which needn't be its own lowest. Except under its clusters, a species is described below as it is with no outer waters.", "outer_waters": "The learned potential searched about 250 arrangements of the outer waters on that form, and B3LYP-D4 relaxed the whole of the likeliest cluster in which the solute keeps its protons and ligands. Its vibrations are from one-sided differences of DFT's forces, less the potential's estimate of their anharmonic error. A solute X has the chemical potential of X(H₂O)₁₂, less that of (H₂O)₁₂ at a twelfth of the liquid's concentration. One minimum so stands for the liquid's many arrangements. Bound waters may come off as it relaxes, which leaves more than 12 outer ones, and those further ones are subtracted at water's own chemical potential. The solute's conformation isn't searched again among the waters, so it may keep an inner hydrogen bond that they would really open. A free ligand, or an ion with only water's ligands, usually has the mean of two or three independent searches. Any CCSD(T) value with outer waters is ωB97M-V's, plus what CCSD(T) changes in the reaction without them, in which each proton is for this counted as H₃O⁺ less H₂O. There is none if a species has another form among the waters.", "free_energies": "All methods share the terms for nuclear motion: a rigid rotor with B3LYP-D4's unscaled harmonic vibrations, from differences of its forces, with Grimme's free-rotor entropy for modes under about 100 cm⁻¹. Small imaginary wavenumbers, which waters' nearly free turns often give, count as real. The terms include the spin's multiplicity and the symmetry number, which for a complex and its clusters is that of its donors on the nearest ideal polyhedron, halved if it's chiral and its ligand isn't. A linear complex has the whole molecule's, if that is larger. Other forms, conformers and orbital degeneracy aren't counted. Solutes are at 1 mol/L, and water is the pure liquid.", "stand_ins": "So it searched again, with a closed-shell element standing in for the centre, for the outer waters of [Hf(OH)₂(H₂O)₆]²⁺, and for the outer waters of [Hf(NH₃)(OH)₂(H₂O)₅]²⁺. DFT relaxed both results with the real element, and the second was taken if it was clearly lower or a new form.", "energies": "Final energies are single points by PySCF, in the def2-TZVPD basis with density fitting, in SMD's continuum of water at 25 °C, with SMD18's radii for Br and I and at least 2 Å for each metal. Elements past Kr have def2's scalar-relativistic core potentials, and there is no other relativity, no spin–orbit coupling and no counterpoise correction. The second continuum is C-PCM, with 1.2 times the van der Waals radii (1.32 Å for H, and at least 2.4 Å for metals) and no surface tensions. The values in a vacuum are on the same structures. There most ions with two or more negative charges don't bind their last electrons, which only the basis holds in. CCSD(T) is a composite estimate of its basis limit in a vacuum, with ωB97M-V's solvation energy added: Hartree–Fock in quadruple zeta, MP2's correlation extrapolated from triple and quadruple zeta (both by PySCF), and Psi4's DLPNO-CCSD(T) less its local MP2 in triple zeta, with its normal cut-offs, but for a tight one on pairs and looser ones on triples. The bases are jun-cc-pV(n+d)Z for H, B to F and Al to Cl, cc-pwCVnZ for the d block, and aug-cc-pwCVnZ less its highest diffuse shell for the heavier p block, with core potentials from Cu on. The d block's outer cores and the heavier p block's d shells are correlated, and other cores are frozen. On 14 small reactions of ours, the local approximation was 0.014 eV (0.6% of their mean size) from canonical CCSD(T) on average, and at most 0.04 eV (3%), and bound every complex a little too weakly.", "water": "With outer waters, a water molecule's chemical potential is the step from (H₂O)₁₂ to (H₂O)₁₃, by the means of about 16 searches of each. Without them, it's that of one molecule in the continuum, at 55.34 mol/L.", "properties": "Charges, spins and Wiberg's bond orders are of ωB97M-V's orbitals in SMD, in intrinsic atomic orbitals that are built on the free atoms' Hartree–Fock orbitals. The frontier levels are that calculation's too, where the lowest empty one is often a diffuse state, and the dipole is about the centre of mass.", "tests": "Of 464 species that were searched again with twice the starts, 13 came out over 14 kJ/mol lower with outer waters, which is 2.5 powers of ten in a constant, and 13 as much higher. The largest fall was 25 kJ/mol. Of 925 searches of outer waters on ions that had several, 1 ended over 25 kJ/mol above their middle one, or the lower of two. Such a stray is left out, but wouldn't be noticed in a complex with a ligand, which nearly always has only one. In 189 reactions with no outer waters, ωB97M-V/def2-QZVPPD was 2.9 kJ/mol from the main method on average (4.2% of their free energies' mean size). In 189 reactions with no outer waters, ωB97M-V by Psi4 was 0.9 kJ/mol from the main method on average (1.3% of their free energies' mean size).", "runs": "The runs below include those on rival forms, whose warnings needn't apply to the forms that are used."}, "results": [{"model": "with 12 outer waters", "equation": "[Hf(OH)₂(H₂O)₆]²⁺ + NH₃ ⇌ [Hf(NH₃)(OH)₂(H₂O)₅]²⁺ + H₂O", "known_error": "We found too few measured constants of this sort to check it. As a rough guide, this is the check of our binding constants. Against 553 binding constants that were measured, or follow from measured constants, ωB97M-V's values with 12 outer waters were 2.5 powers of ten off on average (50% of their mean size), with a mean error of +1.8.", "scatter": "Independent searches of one solute's outer waters scatter by about 6 kJ/mol, which here is a standard deviation of about 1.4 in the value.", "log₁₀ K of exchange": {"ωB97M-V": 4.6, "PBE0-D3(BJ)": 4.0, "r²SCAN-D4": 3.5, "CCSD(T)": 4.7}, "agreement": "The 4 methods agree in sign, and span 1.2, or 26% of ωB97M-V's value. They share the structures and the model of the water, whose errors aren't in that spread."}, {"model": "with no outer waters", "equation": "[Hf(OH)₂(H₂O)₆]²⁺ + NH₃ ⇌ [Hf(NH₃)(OH)₂(H₂O)₅]²⁺ + H₂O", "known_error": "We found too few measured constants of this sort to check it. As a rough guide, this is the check of our binding constants. Against 553 binding constants that were measured, or follow from measured constants, ωB97M-V's values with no outer waters were 9.3 powers of ten off on average (185% of their mean size), with a mean error of +9.3.", "log₁₀ K of exchange": {"ωB97M-V": 2.8, "PBE0-D3(BJ)": 3.6, "r²SCAN-D4": 2.8, "LC-ωPBE-D3(BJ)": 3.7, "CCSD(T)": 3.0}, "agreement": "The 5 methods agree in sign, and span 0.9, or 32% of ωB97M-V's value. They share the structures and the model of the water, whose errors aren't in that spread.", "in_another_continuum": {"ωB97M-V in C-PCM": 3.5}}], "free_energy's_parts_kJ_per_mol": {"ωB97M-V energy in a vacuum": -30.1, "ωB97M-V SMD solvation": 5.4, "B3LYP-D4 nuclear motion, with spin and symmetry": 8.6, "total with no outer waters": -16.1, "ωB97M-V change to the model with outer waters": -9.9, "total with 12 outer waters": -26.0}, "species": [{"species": "[Hf(OH)₂(H₂O)₆]²⁺", "spin": "singlet", "coordination_number": 8, "shape": "dodecahedral", "bonds_to_the_centre": [{"donor": "OH", "B3LYP-D4_lengths_Å": [2.014, 2.015], "ωB97M-V_bond_orders": [0.83, 0.83]}, {"donor": "H₂O", "B3LYP-D4_lengths_Å": [2.299, 2.301, 2.313, 2.314, 2.368, 2.37], "ωB97M-V_bond_orders": [0.34, 0.34, 0.34, 0.34, 0.3, 0.3]}], "ωB97M-V_charges_e": {"Hf": 1.75, "H₂O, on average": 0.2, "OH, on average": -0.47}, "most_positive_proton": {"on": "O", "ωB97M-V_charge_e": 0.444, "B3LYP-D4_bond_length_Å": 0.971}, "ωB97M-V_levels_eV": {"highest filled": -10.858, "lowest empty": 0.367}, "ωB97M-V_dipole_D": 13.22, "ωB97M-V_SMD_solvation_energy_kJ_per_mol": -984.5, "CCSD_T1_diagnostic": 0.013, "B3LYP-D4_zero_point_energy_kJ_per_mol": 460.3, "symmetry_number": 1.0, "searched": {"relaxations by the learned potential": 264, "constitutions ranked by DFT": 10, "forms that DFT began to relax": 6}, "other_forms": [{"form": "[Hf(OH)₂(H₂O)₅]²⁺", "spin": "singlet", "shape": "pentagonal bipyramidal", "donors": {"H₂O": 5, "OH": 2}, "free_energy_above_it_with_no_outer_waters_kJ_per_mol": {"ωB97M-V": -10.1, "PBE0-D3(BJ)": -17.0, "r²SCAN-D4": -9.5, "LC-ωPBE-D3(BJ)": -16.7}}, {"form": "[Hf(OH)₂(H₂O)₄]²⁺", "spin": "singlet", "shape": "octahedral", "donors": {"OH": 2, "H₂O": 4}, "free_energy_above_it_with_no_outer_waters_kJ_per_mol": {"ωB97M-V": -8.2, "PBE0-D3(BJ)": -18.9, "r²SCAN-D4": -3.6, "LC-ωPBE-D3(BJ)": -21.2}}], "forms_compared_with_outer_waters": {"about": "Each is from its own search, and as DFT left it. Their free energies are by ωB97M-V and the learned potential's vibrations, and are unsure by about 10 kJ/mol. ", "forms": [{"form": "[Hf(OH)₂(H₂O)₆]²⁺", "spin": "singlet", "shape": "dodecahedral", "donors": {"H₂O": 6, "OH": 2}, "free_energy_kJ_per_mol": 0}, {"form": "[Hf(OH)₂(H₂O)₅]²⁺", "spin": "singlet", "shape": "capped trigonal prismatic", "donors": {"H₂O": 5, "OH": 2}, "free_energy_kJ_per_mol": 2}]}, "its_clusters_with_outer_waters": [{"hydrogen_bonds_given_to_the_outer_waters": 8, "hydrogen_bonds_taken_from_them": 2, "ωB97M-V_charge_on_them_e": 0.48, "B3LYP-D4_bonds_to_the_centre_Å": {"OH": [2.056, 2.064], "H₂O": [2.227, 2.276, 2.305, 2.316, 2.347, 2.364]}, "ωB97M-V_chemical_potential_less_that_with_no_outer_waters_kJ_per_mol": -42.9}, {"hydrogen_bonds_given_to_the_outer_waters": 10, "hydrogen_bonds_taken_from_them": 3, "ωB97M-V_charge_on_them_e": 0.54, "B3LYP-D4_bonds_to_the_centre_Å": {"OH": [2.065, 2.069], "H₂O": [2.242, 2.246, 2.3, 2.319, 2.34, 2.371]}, "ωB97M-V_chemical_potential_less_that_with_no_outer_waters_kJ_per_mol": -46.0}]}, {"species": "NH₃", "spin": "singlet", "most_positive_proton": {"on": "N", "ωB97M-V_charge_e": 0.304, "B3LYP-D4_bond_length_Å": 1.023}, "ωB97M-V_most_negative_donor's_charge_e": -0.91, "ωB97M-V_levels_eV": {"highest filled": -10.225, "lowest empty": 1.528}, "ωB97M-V_dipole_D": 2.06, "ωB97M-V_SMD_solvation_energy_kJ_per_mol": -13.8, "CCSD_T1_diagnostic": 0.0081, "B3LYP-D4_zero_point_energy_kJ_per_mol": 88.7, "symmetry_number": 3, "searched": {"relaxations by the learned potential": 88, "constitutions ranked by DFT": 1, "forms that DFT began to relax": 1}, "its_clusters_with_outer_waters": [{"hydrogen_bonds_given_to_the_outer_waters": 0, "hydrogen_bonds_taken_from_them": 1, "ωB97M-V_charge_on_them_e": -0.11, "ωB97M-V_chemical_potential_less_that_with_no_outer_waters_kJ_per_mol": 13.4}, {"hydrogen_bonds_given_to_the_outer_waters": 0, "hydrogen_bonds_taken_from_them": 1, "ωB97M-V_charge_on_them_e": -0.12, "ωB97M-V_chemical_potential_less_that_with_no_outer_waters_kJ_per_mol": 7.4}, {"hydrogen_bonds_given_to_the_outer_waters": 1, "hydrogen_bonds_taken_from_them": 1, "ωB97M-V_charge_on_them_e": -0.1, "ωB97M-V_chemical_potential_less_that_with_no_outer_waters_kJ_per_mol": 12.0}]}, {"species": "[Hf(NH₃)(OH)₂(H₂O)₅]²⁺", "spin": "singlet", "coordination_number": 8, "shape": "dodecahedral", "bonds_to_the_centre": [{"donor": "NH₃", "B3LYP-D4_lengths_Å": [2.348], "ωB97M-V_bond_orders": [0.41]}, {"donor": "OH", "B3LYP-D4_lengths_Å": [2.014, 2.017], "ωB97M-V_bond_orders": [0.83, 0.83]}, {"donor": "H₂O", "B3LYP-D4_lengths_Å": [2.3, 2.306, 2.344, 2.382, 2.421], "ωB97M-V_bond_orders": [0.34, 0.34, 0.32, 0.29, 0.27]}], "ωB97M-V_charges_e": {"Hf": 1.73, "NH₃": 0.25, "H₂O, on average": 0.19, "OH, on average": -0.47}, "most_positive_proton": {"on": "O", "ωB97M-V_charge_e": 0.443, "B3LYP-D4_bond_length_Å": 0.971}, "ωB97M-V_levels_eV": {"highest filled": -10.912, "lowest empty": 0.379}, "ωB97M-V_dipole_D": 14.27, "ωB97M-V_SMD_solvation_energy_kJ_per_mol": -962.2, "CCSD_T1_diagnostic": 0.0132, "B3LYP-D4_zero_point_energy_kJ_per_mol": 495.6, "symmetry_number": 0.5, "searched": {"relaxations by the learned potential": 264, "constitutions ranked by DFT": 9, "forms that DFT began to relax": 6}, "other_forms": [{"form": "[Hf(NH₃)(OH)₂(H₂O)₄]²⁺", "spin": "singlet", "shape": "pentagonal bipyramidal", "donors": {"NH₃": 1, "H₂O": 4, "OH": 2}, "free_energy_above_it_with_no_outer_waters_kJ_per_mol": {"ωB97M-V": -14.1, "PBE0-D3(BJ)": -20.7, "r²SCAN-D4": -13.9, "LC-ωPBE-D3(BJ)": -20.8}}, {"form": "[Hf(NH₃)(OH)₂(H₂O)₃]²⁺", "spin": "singlet", "shape": "octahedral", "donors": {"NH₃": 1, "OH": 2, "H₂O": 3}, "free_energy_above_it_with_no_outer_waters_kJ_per_mol": {"ωB97M-V": -8.8, "PBE0-D3(BJ)": -19.2, "r²SCAN-D4": -4.8, "LC-ωPBE-D3(BJ)": -22.1}}], "B3LYP-D4_harmonic_wavenumbers_cm⁻¹": "32 72 110 125 133 142 149 160 168 173 185 191 198 205 221 232 236 253 257 265 270 279 292 299 309 318 341 360 368 389 436 470 500 550 560 592 602 621 625 636 646 710 762 1216 1557 1570 1576 1579 1591 1606 1615 3456 3567 3572 3744 3745 3747 3749 3753 3821 3822 3823 3824 3827 3830 3831", "B3LYP-D4_atoms_Å": "Hf 0.000 0.000 0.000; N -0.009 1.862 1.431; H 0.637 1.779 2.219; H -0.938 2.045 1.816; H 0.262 2.698 0.909; O 1.744 -0.282 1.655; O 0.013 -0.635 -2.257; O 1.689 0.825 -0.725; O -0.948 -0.691 1.979; O -1.372 1.273 -0.752; O 0.805 -2.159 -0.091; O -1.889 -1.406 -0.358; H 1.791 -1.085 2.199; H 2.619 -0.184 1.246; H -0.633 -1.291 -2.565; H 0.873 -0.906 -2.619; H 1.672 1.273 -1.582; H -1.541 -1.459 1.941; H -0.526 -0.689 2.854; H -1.815 1.053 -1.583; H 0.506 -2.767 -0.786; H 0.877 -2.683 0.723; H -1.812 -2.341 -0.606; H -2.628 -1.045 -0.874", "forms_compared_with_outer_waters": {"about": "Each is from its own search, and as DFT left it. Their free energies are by ωB97M-V and the learned potential's vibrations, and are unsure by about 10 kJ/mol. ", "forms": [{"form": "[Hf(NH₃)(OH)₂(H₂O)₅]²⁺", "spin": "singlet", "shape": "dodecahedral", "donors": {"NH₃": 1, "H₂O": 5, "OH": 2}, "free_energy_kJ_per_mol": 0}, {"form": "[Hf(NH₃)(OH)₂(H₂O)₄]²⁺", "spin": "singlet", "shape": "capped trigonal prismatic", "donors": {"NH₃": 1, "H₂O": 4, "OH": 2}, "free_energy_kJ_per_mol": 19}]}, "its_clusters_with_outer_waters": [{"hydrogen_bonds_given_to_the_outer_waters": 11, "hydrogen_bonds_taken_from_them": 3, "ωB97M-V_charge_on_them_e": 0.5, "B3LYP-D4_bonds_to_the_centre_Å": {"NH₃": [2.373], "OH": [2.052, 2.092], "H₂O": [2.221, 2.282, 2.317, 2.327, 2.371]}, "ωB97M-V_chemical_potential_less_that_with_no_outer_waters_kJ_per_mol": -52.5}], "the_first_cluster's_B3LYP-D4_atoms_Å": "Hf 0.000 0.000 0.000; N 0.715 2.082 0.885; H 1.357 1.979 1.674; H -0.057 2.674 1.197; H 1.211 2.603 0.160; O 1.372 -0.418 1.888; O -0.190 -0.894 -2.129; O 1.911 0.110 -0.742; O -1.163 0.271 1.873; O -0.974 1.542 -1.025; O 0.200 -2.255 0.282; O -2.124 -0.930 -0.198; H 1.008 -1.136 2.455; H 2.301 -0.671 1.667; H -1.091 -0.809 -2.537; H 0.423 -0.448 -2.765; H 2.068 0.212 -1.695; H -2.118 0.029 1.941; H -0.975 0.892 2.626; H -1.537 1.233 -1.749; H -0.403 -2.823 -0.252; H 0.102 -2.544 1.226; H -2.202 -1.811 -0.624; H -2.877 -0.376 -0.521; O 0.714 2.965 -2.606; H 0.172 3.559 -3.146; H 0.076 2.511 -1.993; O 3.846 -0.805 0.796; H 3.236 -0.481 0.073; H 4.055 -1.723 0.567; O -3.497 2.594 2.767; H -3.327 2.775 1.806; H -4.153 3.246 3.055; O 1.586 0.573 -3.564; H 1.829 0.509 -4.499; H 1.300 1.508 -3.401; O -2.371 -1.991 4.071; H -2.924 -1.363 3.555; H -2.942 -2.756 4.239; O -1.048 2.019 3.873; H -0.410 2.743 3.775; H -1.914 2.392 3.583; O -1.790 -3.485 -1.156; H -2.252 -4.261 -0.801; H -1.676 -3.659 -2.104; O -4.112 0.642 -1.175; H -3.901 1.506 -0.745; H -5.036 0.446 -0.957; O -3.006 2.833 0.102; H -3.074 3.712 -0.300; H -2.153 2.438 -0.246; O -3.763 -0.115 2.531; H -3.855 0.856 2.690; H -4.413 -0.339 1.848; O -2.642 -0.510 -3.289; H -3.247 -0.045 -2.671; H -2.583 0.064 -4.067; O 0.037 -2.579 2.948; H 0.414 -3.326 3.437; H -0.850 -2.394 3.356"}], "run_times": ["a search by a learned potential (OrbMol-v2, with a cheap continuum), with single points by B3LYP-D4 in C-PCM water in PySCF, 4 runs (3 to 24 atoms): 18 to 408 s each on 8 vCPUs (AMD EPYC, Intel Xeon).", "relaxation of the likeliest forms by B3LYP-D4 in C-PCM water, in PySCF, 2 runs (23 to 24 atoms): 647 to 755 s each on 8 vCPUs (AMD EPYC, Intel Xeon).", "a search by a learned potential (OrbMol-v2, with a cheap continuum), with single points and forces by B3LYP-D4 in C-PCM water in PySCF, 2 runs (24 to 26 atoms): 208 to 287 s each on 8 vCPUs (AMD EPYC, Intel Xeon).", "relaxation of the likeliest forms by B3LYP-D4 in C-PCM water, in PySCF, 2 runs (3 to 4 atoms): 17 to 23 s each on 4 vCPUs (AMD EPYC).", "vibrations by B3LYP-D4 in C-PCM water, in PySCF, 2 runs (3 to 4 atoms): 5 to 7 s each on 4 vCPUs (AMD EPYC).", "def2-TZVPD single points in PySCF, in four functionals in SMD water, and in ωB97M-V also in C-PCM and a vacuum, 10 runs (3 to 24 atoms): 11 to 633 s each on 4 vCPUs (AMD EPYC, Intel Xeon).", "vibrations by B3LYP-D4 in C-PCM water, in PySCF, 6 runs (17 to 24 atoms): 295 to 638 s each on 16 vCPUs (AMD EPYC, Intel Xeon).", "a search of outer waters by a learned potential (OrbMol-v2, with a cheap continuum), 9 runs (40 to 60 atoms): 514 to 1,475 s each on 32 vCPUs (AMD EPYC).", "relaxation with outer waters by B3LYP-D4 in C-PCM water, in PySCF, 15 runs (40 to 60 atoms): 252 to 1,274 s each on 16 vCPUs (AMD EPYC, Intel Xeon).", "a search of outer waters by a learned potential (OrbMol-v2, with a cheap continuum), with a closed-shell stand-in for the centre, 6 runs (56 to 60 atoms): 986 to 1,821 s each on 32 vCPUs (AMD EPYC, Intel Xeon).", "def2-TZVPD single points in PySCF, in three functionals in SMD water, 3 runs (56 to 57 atoms): 1,299 to 1,495 s each on 16 vCPUs (AMD EPYC, Intel Xeon).", "def2-TZVPD single points in PySCF, in three functionals in SMD water, 3 runs (59 to 60 atoms): 778 to 1,282 s each on 32 vCPUs (AMD EPYC, Intel Xeon).", "vibrations with outer waters by B3LYP-D4 in C-PCM water, in PySCF, 12 runs (40 to 60 atoms): 763 to 2,317 s each on 32 vCPUs (AMD EPYC, Intel Xeon).", "def2-TZVPD single points in PySCF, in three functionals in SMD water, 3 runs (40 atoms): 663 to 699 s each on 8 vCPUs (AMD EPYC)."]}